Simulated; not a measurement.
{"material": "amorphous Al₂Si₂O₇ on Ge", "family": "amorphous insulators on silicon, germanium and other cubic channels", "design": {"channel": "Ge", "host": "Al", "guest": "Si", "share": 0.5, "nitrogen": 0}, "what": "one periodic stack of amorphous Al₂Si₂O₇ and Ge(001), with two interfaces", "formula": "Al26Ge88O107Si26", "method": "A stack is periodic, with two abrupt interfaces on Ge(001), and has no native oxide, interlayer, hydrogen or fixed charge. The insulator has just enough extra anions to take the electrons of the faces' cut bonds. The insulator was melted and quenched between the faces by the learned potential PET-MAD, with every mass set to 25 u, under restraints that keep the channel whole, its back bonds free of anions, the anions apart and the film unpolarised. Then r²SCAN relaxed it for up to about eight steps at one k-point, with the channel's inner planes held, and lined up the two sides by the potentials at their atoms. The insulator's edges are medians over 6 cells of the glass alone, which PET-MAD quenched and r²SCAN relaxed. They are from PBE0 with 1/ε∞ of exact exchange, in one snapshot of PET-MAD's zero-point and 300 K vibrations. The channel's edges are HSE06's at r²SCAN's lattice, with the valence edge raised as spin–orbit coupling raises r²SCAN's. The code is our DFT code, but for the channel's lattice and spin–orbit shift and the glass's ε∞, which are VASP's.", "check_against_measurements": {"summary": "This method failed its check, against internal photoemission from one group on 12 channels and photoemission from seven groups on silicon. Between channels, a change in the insulator's conduction edge over the channel's valence edge was 0.68 eV off (root mean square), where 0.5 was allowed and predicting no change gives 0.70. A change of insulator was 0.69 eV off for electrons, against 0.64, and 0.87 for holes, against 0.92. Without silica, both were about twice as far off as predicting no change. Against internal photoemission, the conduction edges of insulators other than silica lay 0.5 eV too low on silicon, on average, and 0.5 eV too high on germanium. Barriers for holes were 0.7 eV too high on average, and Al₂O₃'s and HfO₂'s on silicon 0.9 to 2.3 eV too high. Nine of the alloy channels weren't compared, SiGe among them. The channel's gap, which the barrier for electrons subtracts, is unchecked, as are the density, the permittivity and the bonds.", "properties": {}}, "caveats": ["The potential feels no long-range field, and it sets where the ions near the interface end up, and so the interface's dipole. Melting eight pairs again in r²SCAN moved their mean barriers by up to 0.7 eV, and the standard errors leave that out.", "A stack has a gap if r²SCAN gives it over 0.3 eV at its one k-point. The others are averaged in, and the mean is unsound if they are the majority.", "By our own rule, a cell is partly crystallised if its cations' strongest Bragg peak is over half a perfect crystal's. Glassy ones have 0.15 to 0.4 of it, and some lie between.", "The hybrid's gaps of these glasses can miss those of real films by about 2 eV either way. Silica's is 9.9 eV against a measured 8.9 (Afanas'ev and Stesmans, 2000)."], "against_photoemission": "This very pair wasn't compared. In the check's Al₂O₃ on Ge, the insulator's conduction edge over the channel's valence edge is 0.58 eV above one group's measured value, and the barrier for holes is 0.48 eV above what follows from that group's gap of the insulator. This design may miss by another amount.", "this_stack": {"electron_barrier_ev": 4.173, "hole_barrier_ev": 3.763, "r2scan_gap_at_one_k_point_ev": 0.774}, "mean_of_all_stacks": {"electron_barrier_ev": 4.314, "hole_barrier_ev": 3.623, "percent_with_a_gap": 60.0}, "partly_crystallised": false, "strongest_bragg_peak_of_the_cations": 0.172, "mean_atom_of_the_channel_faces": {"bonds_to_insulator_anions": 2.0, "bonds_to_insulator_cations": 0.125, "bonds_along_the_face": 0.0, "share_with_under_four_bonds": 0.0}, "largest_force_left_ev_angstrom": 0.035, "quench_ps": 14.1, "structure_from_learned_potential": {"lattice_angstrom": [[11.361, 0.0, 0.0], [0.0, 11.361, 0.0], [0.0, 0.0, 32.043]], "sites_fractional": [["Ge", 0.0369, 0.0232, 0.4375], ["Ge", 0.2403, 0.2368, 0.4404], ["Ge", 0.0151, 0.5259, 0.4455], ["Ge", 0.2213, 0.7381, 0.4448], ["Ge", 0.5412, 0.0264, 0.4437], ["Ge", 0.7584, 0.2321, 0.4336], ["Ge", 0.518, 0.5327, 0.4472], ["Ge", 0.7446, 0.7298, 0.4446], ["Ge", 0.1235, 0.3794, 0.4013], ["Ge", 0.3826, 0.1242, 0.4], ["Ge", 0.1332, 0.8757, 0.3955], ["Ge", 0.3731, 0.6331, 0.4021], ["Ge", 0.628, 0.3829, 0.4028], ["Ge", 0.8881, 0.1161, 0.3918], ["Ge", 0.6339, 0.8713, 0.4011], ["Ge", 0.8822, 0.6295, 0.3984], ["Ge", 0.0048, 0.2565, 0.3536], ["Ge", 0.2584, 0.0015, 0.3542], ["Ge", 0.0021, 0.7545, 0.3539], ["Ge", 0.2526, 0.5024, 0.3569], ["Ge", 0.505, 0.2555, 0.3567], ["Ge", 0.7508, 0.9955, 0.3535], ["Ge", 0.4996, 0.7533, 0.3565], ["Ge", 0.7527, 0.5032, 0.3561], ["Ge", 0.125, 0.125, 0.3102], ["Ge", 0.375, 0.375, 0.3102], ["Ge", 0.125, 0.625, 0.3102], ["Ge", 0.375, 0.875, 0.3102], ["Ge", 0.625, 0.125, 0.3102], ["Ge", 0.875, 0.375, 0.3102], ["Ge", 0.625, 0.625, 0.3102], ["Ge", 0.875, 0.875, 0.3102], ["Ge", 0.0, 0.0, 0.2659], ["Ge", 0.25, 0.25, 0.2659], ["Ge", 0.0, 0.5, 0.2659], ["Ge", 0.25, 0.75, 0.2659], ["Ge", 0.5, 0.0, 0.2659], ["Ge", 0.75, 0.25, 0.2659], ["Ge", 0.5, 0.5, 0.2659], ["Ge", 0.75, 0.75, 0.2659], ["Ge", 0.125, 0.375, 0.2216], ["Ge", 0.375, 0.125, 0.2216], ["Ge", 0.125, 0.875, 0.2216], ["Ge", 0.375, 0.625, 0.2216], ["Ge", 0.625, 0.375, 0.2216], ["Ge", 0.875, 0.125, 0.2216], ["Ge", 0.625, 0.875, 0.2216], ["Ge", 0.875, 0.625, 0.2216], ["Ge", 0.0, 0.25, 0.1773], ["Ge", 0.25, 0.0, 0.1773], ["Ge", 0.0, 0.75, 0.1773], ["Ge", 0.25, 0.5, 0.1773], ["Ge", 0.5, 0.25, 0.1773], ["Ge", 0.75, 0.0, 0.1773], ["Ge", 0.5, 0.75, 0.1773], ["Ge", 0.75, 0.5, 0.1773], ["Ge", 0.125, 0.125, 0.133], ["Ge", 0.375, 0.375, 0.133], ["Ge", 0.125, 0.625, 0.133], ["Ge", 0.375, 0.875, 0.133], ["Ge", 0.625, 0.125, 0.133], ["Ge", 0.875, 0.375, 0.133], ["Ge", 0.625, 0.625, 0.133], ["Ge", 0.875, 0.875, 0.133], ["Ge", 0.0035, 0.998, 0.0896], ["Ge", 0.2519, 0.2495, 0.0882], ["Ge", 0.9961, 0.5004, 0.0869], ["Ge", 0.2587, 0.7452, 0.09], ["Ge", 0.504, 0.9977, 0.0893], ["Ge", 0.7546, 0.2528, 0.0887], ["Ge", 0.505, 0.5017, 0.0863], ["Ge", 0.7492, 0.7496, 0.0855], ["Ge", 0.1311, 0.3798, 0.044], ["Ge", 0.3868, 0.1272, 0.0461], ["Ge", 0.1356, 0.8731, 0.0495], ["Ge", 0.3741, 0.6232, 0.0413], ["Ge", 0.6462, 0.3872, 0.0436], ["Ge", 0.8812, 0.1251, 0.0464], ["Ge", 0.6267, 0.8828, 0.0417], ["Ge", 0.8758, 0.6274, 0.0398], ["Ge", 0.0366, 0.2208, 0.003], ["Ge", 0.2615, 0.9946, 0.0056], ["Ge", 0.0262, 0.7443, 0.0043], ["Ge", 0.2233, 0.5267, 0.9975], ["Ge", 0.5003, 0.2754, 0.008], ["Ge", 0.7391, 0.0323, 0.0011], ["Ge", 0.4763, 0.7782, 0.9995], ["Ge", 0.7657, 0.4982, 0.99], ["Si", 0.2693, 0.0345, 0.5691], ["O", 0.4354, 0.4452, 0.9089], ["O", 0.9722, 0.1218, 0.536], ["Al", 0.5835, 0.3095, 0.6581], ["Si", 0.3413, 0.3925, 0.619], ["Si", 0.8767, 0.2443, 0.8408], ["O", 0.5693, 0.0096, 0.6514], ["Al", 0.6942, 0.6499, 0.8203], ["O", 0.3876, 0.5798, 0.6916], ["O", 0.8348, 0.503, 0.646], ["O", 0.8708, 0.3323, 0.5471], ["Si", 0.3777, 0.5032, 0.7323], ["O", 0.5383, 0.77, 0.9468], ["Al", 0.8113, 0.7861, 0.5447], ["O", 0.6457, 0.6162, 0.4586], ["O", 0.9216, 0.0314, 0.7027], ["O", 0.3988, 0.1435, 0.7691], ["O", 0.7901, 0.6531, 0.5802], ["Al", 0.4663, 0.2623, 0.7463], ["O", 0.6329, 0.7087, 0.64], ["O", 0.1708, 0.76, 0.589], ["O", 0.1238, 0.6267, 0.4628], ["O", 0.3164, 0.3512, 0.5679], ["Al", 0.1692, 0.1789, 0.9316], ["Al", 0.2915, 0.9337, 0.7314], ["O", 0.527, 0.1995, 0.6978], ["O", 0.7965, 0.7796, 0.9411], ["Al", 0.6757, 0.6996, 0.9257], ["O", 0.2291, 0.8756, 0.8633], ["O", 0.7932, 0.779, 0.4926], ["O", 0.6683, 0.4038, 0.6876], ["Si", 0.4651, 0.6474, 0.5313], ["O", 0.6643, 0.7159, 0.8711], ["Al", 0.6018, 0.8497, 0.8482], ["O", 0.6155, 0.7832, 0.7978], ["O", 0.4883, 0.5399, 0.7617], ["O", 0.1179, 0.6354, 0.9836], ["O", 0.0333, 0.2608, 0.9457], ["Si", 0.609, 0.1197, 0.5301], ["O", 0.4538, 0.8463, 0.8697], ["O", 0.3172, 0.7213, 0.8094], ["O", 0.3715, 0.365, 0.7259], ["Al", 0.2885, 0.6629, 0.6083], ["Al", 0.2313, 0.4352, 0.8046], ["O", 0.6436, 0.1419, 0.4553], ["O", 0.5013, 0.7748, 0.5137], ["O", 0.5498, 0.0061, 0.5027], ["O", 0.6795, 0.5672, 0.9533], ["Si", 0.871, 0.9524, 0.6644], ["Al", 0.2543, 0.8123, 0.5441], ["Al", 0.1729, 0.2797, 0.5571], ["O", 0.2512, 0.8143, 0.4901], ["O", 0.9338, 0.5029, 0.4921], ["O", 0.1026, 0.23, 0.6003], ["Si", 0.0523, 0.526, 0.8563], ["Al", 0.4484, 0.8883, 0.9246], ["O", 0.0162, 0.2231, 0.8356], ["O", 0.5629, 0.0184, 0.8166], ["Si", 0.4274, 0.0468, 0.8028], ["O", 0.1946, 0.4932, 0.8565], ["O", 0.3386, 0.6735, 0.5539], ["O", 0.2054, 0.2883, 0.7965], ["O", 0.9437, 0.8536, 0.5594], ["O", 0.1116, 0.1485, 0.6776], ["O", 0.8168, 0.1111, 0.8337], ["Si", 0.5165, 0.4557, 0.8022], ["Si", 0.3258, 0.7729, 0.855], ["O", 0.4954, 0.0252, 0.9308], ["Al", 0.5267, 0.8999, 0.5452], ["O", 0.6505, 0.1454, 0.982], ["O", 0.3858, 0.387, 0.9992], ["O", 0.3312, 0.6717, 0.8895], ["O", 0.274, 0.5161, 0.6195], ["O", 0.1393, 0.1277, 0.4594], ["O", 0.3253, 0.3077, 0.4787], ["O", 0.826, 0.3434, 0.8111], ["Si", 0.6513, 0.6928, 0.5919], ["O", 0.356, 0.0609, 0.8459], ["O", 0.0771, 0.7161, 0.7738], ["Si", 0.9341, 0.354, 0.9225], ["Al", 0.3404, 0.5225, 0.8775], ["Al", 0.6654, 0.0903, 0.8494], ["O", 0.5959, 0.9983, 0.7331], ["Si", 0.1852, 0.1845, 0.6378], ["O", 0.478, 0.3845, 0.6289], ["O", 0.0148, 0.6601, 0.857], ["O", 0.0931, 0.3682, 0.5249], ["O", 0.5277, 0.232, 0.5292], ["Al", 0.3838, 0.2716, 0.5266], ["O", 0.8314, 1.0, 0.9594], ["O", 0.1535, 0.0563, 0.8131], ["O", 0.9376, 0.9318, 0.8934], ["O", 0.617, 0.5217, 0.8271], ["O", 0.9715, 0.6834, 0.6294], ["O", 0.4566, 0.5375, 0.4989], ["O", 0.7337, 0.6278, 0.7062], ["O", 0.8355, 0.6134, 0.8011], ["Al", 0.4048, 0.7293, 0.6875], ["Si", 0.2216, 0.0165, 0.8551], ["O", 0.8645, 0.2479, 0.4737], ["O", 0.9715, 0.5162, 0.5745], ["O", 0.5573, 0.6112, 0.5689], ["O", 0.8602, 0.2748, 0.8909], ["O", 0.0286, 0.4704, 0.8094], ["O", 0.8836, 0.8513, 0.812], ["O", 0.1472, 0.9754, 0.7293], ["O", 0.4981, 0.2757, 0.9528], ["Al", 0.5732, 0.1537, 0.9315], ["O", 0.2596, 0.0709, 0.6171], ["Al", 0.0116, 0.9758, 0.5311], ["O", 0.6645, 0.8216, 0.5675], ["O", 0.1525, 0.1084, 0.9833], ["O", 0.2537, 0.5362, 0.7601], ["Si", 0.6596, 0.0748, 0.6208], ["O", 0.7471, 0.1375, 0.5319], ["O", 0.2767, 0.1539, 0.5402], ["O", 0.5479, 0.3257, 0.786], ["O", 0.0065, 0.844, 0.9637], ["O", 0.038, 0.1662, 0.7551], ["O", 0.7801, 0.8484, 0.6826], ["O", 0.5536, 0.7778, 0.7102], ["O", 0.9863, 0.9414, 0.4794], ["O", 0.865, 0.4566, 0.7308], ["O", 0.2877, 0.2647, 0.9309], ["O", 0.5928, 0.0379, 0.5738], ["Al", 0.0303, 0.8064, 0.6062], ["Si", 0.1075, 0.1873, 0.7986], ["Si", 0.3702, 0.3734, 0.9455], ["Si", 0.8679, 0.2078, 0.5228], ["O", 0.6562, 0.2136, 0.6238], ["Si", 0.682, 0.7453, 0.6861], ["O", 0.1657, 0.0727, 0.8957], ["O", 0.3566, 0.877, 0.9748], ["O", 0.2969, 0.7772, 0.7251], ["Si", 0.8974, 0.5796, 0.6109], ["Al", 0.2228, 0.6947, 0.7668], ["O", 0.9887, 0.9134, 0.6405], ["Al", 0.8569, 0.9532, 0.8489], ["Si", 0.9688, 0.4303, 0.5344], ["O", 0.8642, 0.3979, 0.9642], ["O", 0.3854, 0.4569, 0.8267], ["Si", 0.7764, 0.4921, 0.6942], ["O", 0.7895, 0.0208, 0.6289], ["O", 0.3756, 0.7572, 0.6363], ["O", 0.6272, 0.192, 0.8844], ["Si", 0.0546, 0.0751, 0.7163], ["O", 0.2776, 0.2899, 0.6466], ["O", 0.2559, 0.4783, 0.9479], ["O", 0.3696, 0.9309, 0.5592], ["O", 0.9988, 0.4564, 0.8972], ["Al", 0.5497, 0.8702, 0.758], ["Si", 0.5162, 0.0513, 0.6961], ["O", 0.158, 0.9574, 0.5508], ["Al", 0.8847, 0.4662, 0.7848], ["O", 0.7066, 0.9471, 0.8679], ["Si", 0.8907, 0.8842, 0.9368], ["Al", 0.962, 0.7216, 0.8089], ["O", 0.4011, 0.9225, 0.776], ["O", 0.3847, 0.0006, 0.6962]]}, "structure_after_r2scan": {"lattice_angstrom": [[11.361, 0.0, 0.0], [0.0, 11.361, 0.0], [0.0, 0.0, 32.043]], "sites_fractional": [["Ge", 0.0263, 0.0181, 0.4375], ["Ge", 0.2304, 0.2294, 0.4402], ["Ge", 0.008, 0.5198, 0.4447], ["Ge", 0.2136, 0.7325, 0.444], ["Ge", 0.5312, 0.0228, 0.443], ["Ge", 0.7478, 0.2265, 0.4327], ["Ge", 0.5115, 0.5297, 0.4454], ["Ge", 0.736, 0.7267, 0.4442], ["Ge", 0.1184, 0.3747, 0.4016], ["Ge", 0.3744, 0.1209, 0.3997], ["Ge", 0.1261, 0.8729, 0.3959], ["Ge", 0.3677, 0.6308, 0.4017], ["Ge", 0.6218, 0.3798, 0.403], ["Ge", 0.8814, 0.1149, 0.3917], ["Ge", 0.6277, 0.8693, 0.4014], ["Ge", 0.8763, 0.6274, 0.3987], ["Ge", 0.0016, 0.2531, 0.3532], ["Ge", 0.2535, 0.9968, 0.3537], ["Ge", 0.9983, 0.7508, 0.3533], ["Ge", 0.2483, 0.4987, 0.3564], ["Ge", 0.5015, 0.251, 0.3563], ["Ge", 0.747, 0.9925, 0.353], ["Ge", 0.4963, 0.7505, 0.3558], ["Ge", 0.7485, 0.5002, 0.3557], ["Ge", 0.125, 0.125, 0.3102], ["Ge", 0.375, 0.375, 0.3102], ["Ge", 0.125, 0.625, 0.3102], ["Ge", 0.375, 0.875, 0.3102], ["Ge", 0.625, 0.125, 0.3102], ["Ge", 0.875, 0.375, 0.3102], ["Ge", 0.625, 0.625, 0.3102], ["Ge", 0.875, 0.875, 0.3102], ["Ge", 0.0, 0.0, 0.2659], ["Ge", 0.25, 0.25, 0.2659], ["Ge", 0.0, 0.5, 0.2659], ["Ge", 0.25, 0.75, 0.2659], ["Ge", 0.5, 0.0, 0.2659], ["Ge", 0.75, 0.25, 0.2659], ["Ge", 0.5, 0.5, 0.2659], ["Ge", 0.75, 0.75, 0.2659], ["Ge", 0.125, 0.375, 0.2216], ["Ge", 0.375, 0.125, 0.2216], ["Ge", 0.125, 0.875, 0.2216], ["Ge", 0.375, 0.625, 0.2216], ["Ge", 0.625, 0.375, 0.2216], ["Ge", 0.875, 0.125, 0.2216], ["Ge", 0.625, 0.875, 0.2216], ["Ge", 0.875, 0.625, 0.2216], ["Ge", 0.0, 0.25, 0.1773], ["Ge", 0.25, 0.0, 0.1773], ["Ge", 0.0, 0.75, 0.1773], ["Ge", 0.25, 0.5, 0.1773], ["Ge", 0.5, 0.25, 0.1773], ["Ge", 0.75, 0.0, 0.1773], ["Ge", 0.5, 0.75, 0.1773], ["Ge", 0.75, 0.5, 0.1773], ["Ge", 0.125, 0.125, 0.133], ["Ge", 0.375, 0.375, 0.133], ["Ge", 0.125, 0.625, 0.133], ["Ge", 0.375, 0.875, 0.133], ["Ge", 0.625, 0.125, 0.133], ["Ge", 0.875, 0.375, 0.133], ["Ge", 0.625, 0.625, 0.133], ["Ge", 0.875, 0.875, 0.133], ["Ge", 0.0, 1.0, 0.09], ["Ge", 0.2496, 0.2505, 0.0884], ["Ge", 0.9934, 0.5004, 0.0872], ["Ge", 0.2566, 0.7463, 0.09], ["Ge", 0.5019, 0.9988, 0.0895], ["Ge", 0.7531, 0.2532, 0.0887], ["Ge", 0.5021, 0.5028, 0.0865], ["Ge", 0.7469, 0.7498, 0.0859], ["Ge", 0.1263, 0.3785, 0.0441], ["Ge", 0.3814, 0.1257, 0.046], ["Ge", 0.1264, 0.8698, 0.05], ["Ge", 0.3666, 0.6201, 0.0405], ["Ge", 0.638, 0.3832, 0.0434], ["Ge", 0.8743, 0.1218, 0.0457], ["Ge", 0.6222, 0.8818, 0.0415], ["Ge", 0.8696, 0.6244, 0.0398], ["Ge", 0.0301, 0.2183, 0.0044], ["Ge", 0.2529, 0.9918, 0.0076], ["Ge", 0.0188, 0.7416, 0.0043], ["Ge", 0.2146, 0.5242, 0.9971], ["Ge", 0.4908, 0.2734, 0.0079], ["Ge", 0.7313, 0.0307, 0.0002], ["Ge", 0.467, 0.778, 0.001], ["Ge", 0.7557, 0.4944, 0.991], ["Si", 0.2521, 0.0213, 0.5698], ["O", 0.4178, 0.4363, 0.9085], ["O", 0.9548, 0.1086, 0.5368], ["Al", 0.5632, 0.2952, 0.659], ["Si", 0.3202, 0.3786, 0.6198], ["Si", 0.8557, 0.2333, 0.8427], ["O", 0.5484, 0.997, 0.6526], ["Al", 0.6725, 0.6402, 0.8214], ["O", 0.3624, 0.5639, 0.6917], ["O", 0.817, 0.4903, 0.6466], ["O", 0.8528, 0.3219, 0.5453], ["Si", 0.353, 0.49, 0.733], ["O", 0.525, 0.7659, 0.948], ["Al", 0.7945, 0.7751, 0.5453], ["O", 0.6409, 0.6089, 0.4567], ["O", 0.9007, 0.0156, 0.7038], ["O", 0.3824, 0.1326, 0.7711], ["O", 0.7728, 0.6414, 0.5806], ["Al", 0.4465, 0.2511, 0.7473], ["O", 0.6137, 0.6938, 0.6399], ["O", 0.1527, 0.7454, 0.5879], ["O", 0.1187, 0.6182, 0.4616], ["O", 0.2967, 0.3361, 0.569], ["Al", 0.1541, 0.17, 0.9322], ["Al", 0.2709, 0.9199, 0.7317], ["O", 0.5071, 0.1868, 0.6991], ["O", 0.7825, 0.7753, 0.9422], ["Al", 0.662, 0.6953, 0.9264], ["O", 0.2073, 0.8626, 0.8648], ["O", 0.7786, 0.7747, 0.4931], ["O", 0.6489, 0.3906, 0.6876], ["Si", 0.4498, 0.6377, 0.5301], ["O", 0.6462, 0.7087, 0.8719], ["Al", 0.5811, 0.842, 0.8483], ["O", 0.5935, 0.7716, 0.7984], ["O", 0.4639, 0.5297, 0.7618], ["O", 0.1125, 0.6355, 0.9828], ["O", 0.0202, 0.2534, 0.9469], ["Si", 0.5923, 0.1092, 0.5322], ["O", 0.4331, 0.8351, 0.8711], ["O", 0.2961, 0.7112, 0.8104], ["O", 0.3485, 0.3515, 0.7274], ["Al", 0.2703, 0.6491, 0.6073], ["Al", 0.2057, 0.4223, 0.8048], ["O", 0.6291, 0.1404, 0.4534], ["O", 0.4862, 0.7652, 0.5127], ["O", 0.5361, 0.9989, 0.5025], ["O", 0.6686, 0.563, 0.9542], ["Si", 0.8509, 0.9365, 0.6653], ["Al", 0.2377, 0.8006, 0.5437], ["Al", 0.1538, 0.2644, 0.5574], ["O", 0.2381, 0.8084, 0.4899], ["O", 0.9243, 0.4934, 0.4908], ["O", 0.0824, 0.2147, 0.6003], ["Si", 0.0316, 0.5151, 0.8566], ["Al", 0.434, 0.8819, 0.9254], ["O", 0.9949, 0.2125, 0.8366], ["O", 0.5411, 0.0037, 0.8189], ["Si", 0.4067, 0.0328, 0.8038], ["O", 0.1734, 0.4821, 0.8568], ["O", 0.323, 0.6619, 0.553], ["O", 0.1829, 0.2744, 0.7972], ["O", 0.9274, 0.8414, 0.5597], ["O", 0.089, 0.1342, 0.678], ["O", 0.7968, 0.1004, 0.8344], ["Si", 0.4934, 0.4463, 0.8025], ["Si", 0.3052, 0.7612, 0.8563], ["O", 0.4836, 0.018, 0.931], ["Al", 0.5101, 0.8893, 0.5445], ["O", 0.639, 0.1416, 0.9815], ["O", 0.3741, 0.3819, 0.9988], ["O", 0.3103, 0.6585, 0.8901], ["O", 0.2542, 0.5029, 0.6187], ["O", 0.1281, 0.1225, 0.4594], ["O", 0.3121, 0.296, 0.48], ["O", 0.8048, 0.3341, 0.8137], ["Si", 0.6337, 0.6806, 0.5917], ["O", 0.3328, 0.0466, 0.8464], ["O", 0.0561, 0.7051, 0.775], ["Si", 0.9176, 0.3432, 0.9239], ["Al", 0.3199, 0.51, 0.8772], ["Al", 0.6456, 0.0792, 0.8503], ["O", 0.5744, 0.9835, 0.7341], ["Si", 0.1636, 0.1708, 0.6384], ["O", 0.4566, 0.3688, 0.63], ["O", 0.9927, 0.6487, 0.8575], ["O", 0.0767, 0.3544, 0.525], ["O", 0.5109, 0.221, 0.5316], ["Al", 0.3667, 0.2585, 0.528], ["O", 0.8191, 0.9981, 0.9574], ["O", 0.128, 0.0425, 0.8148], ["O", 0.9229, 0.9213, 0.8923], ["O", 0.5914, 0.5148, 0.8279], ["O", 0.9561, 0.6682, 0.6291], ["O", 0.4458, 0.5306, 0.4966], ["O", 0.7123, 0.6135, 0.7065], ["O", 0.8134, 0.601, 0.8021], ["Al", 0.3823, 0.7127, 0.6876], ["Si", 0.1989, 0.0033, 0.8563], ["O", 0.8536, 0.2305, 0.4734], ["O", 0.9517, 0.5028, 0.574], ["O", 0.5405, 0.5998, 0.568], ["O", 0.8429, 0.2612, 0.8932], ["O", 0.0089, 0.4585, 0.8097], ["O", 0.8592, 0.8386, 0.8123], ["O", 0.1271, 0.9623, 0.73], ["O", 0.485, 0.2697, 0.9527], ["Al", 0.5594, 0.1477, 0.9316], ["O", 0.2401, 0.058, 0.6178], ["Al", 0.9952, 0.963, 0.5311], ["O", 0.6471, 0.8097, 0.5676], ["O", 0.1429, 0.1043, 0.9848], ["O", 0.2302, 0.5242, 0.7609], ["Si", 0.6403, 0.0607, 0.6223], ["O", 0.7299, 0.1267, 0.5318], ["O", 0.2597, 0.1401, 0.5407], ["O", 0.5296, 0.318, 0.7859], ["O", 0.9927, 0.843, 0.9646], ["O", 0.0162, 0.1522, 0.7559], ["O", 0.7586, 0.8336, 0.6831], ["O", 0.5313, 0.7625, 0.71], ["O", 0.9753, 0.9334, 0.4788], ["O", 0.8441, 0.4433, 0.7318], ["O", 0.2744, 0.2532, 0.9319], ["O", 0.5767, 0.0243, 0.5748], ["Al", 0.0131, 0.7926, 0.6065], ["Si", 0.0846, 0.174, 0.7996], ["Si", 0.3553, 0.3642, 0.9455], ["Si", 0.8519, 0.1951, 0.5227], ["O", 0.6365, 0.1996, 0.6247], ["Si", 0.6604, 0.7306, 0.6863], ["O", 0.1473, 0.061, 0.8974], ["O", 0.3446, 0.8755, 0.976], ["O", 0.2771, 0.7635, 0.7258], ["Si", 0.8797, 0.5655, 0.611], ["Al", 0.2015, 0.6826, 0.7679], ["O", 0.9681, 0.8972, 0.6413], ["Al", 0.8369, 0.9419, 0.849], ["Si", 0.953, 0.4186, 0.5333], ["O", 0.8515, 0.3898, 0.9658], ["O", 0.3622, 0.444, 0.8265], ["Si", 0.7569, 0.4786, 0.6947], ["O", 0.7697, 0.0059, 0.6299], ["O", 0.3555, 0.742, 0.6364], ["O", 0.609, 0.1849, 0.8837], ["Si", 0.0333, 0.0611, 0.7171], ["O", 0.2538, 0.2779, 0.6475], ["O", 0.2381, 0.4662, 0.9481], ["O", 0.3535, 0.9188, 0.5597], ["O", 0.9788, 0.4453, 0.8974], ["Al", 0.5271, 0.8543, 0.7578], ["Si", 0.4954, 0.039, 0.6973], ["O", 0.1411, 0.9446, 0.5513], ["Al", 0.863, 0.4545, 0.7859], ["O", 0.6878, 0.937, 0.869], ["Si", 0.8775, 0.8792, 0.9367], ["Al", 0.9396, 0.7101, 0.8093], ["O", 0.3799, 0.9102, 0.7764], ["O", 0.3632, 0.9902, 0.6972]]}, "definitions": "The barrier for holes is the channel's valence edge less the insulator's, and that for electrons is the insulator's conduction edge less the channel's. By our own rule, the glass's valence edge passes over one filled level for every 20 anions, which in oxides usually puts it 0.2 to 0.7 eV under the highest, and with nitrogen can put it further. Its conduction edge passes over up to as many empty levels that are spread over fewer than ten atoms.", "run_times": ["r²SCAN and HSE06 on the channel's crystal in our DFT code (8 atoms): 44 s on 16 vCPUs (Intel Xeon).", "melt, quench and vibrations of the glass with PET-MAD, 6 runs (121 atoms): 1,973 to 2,787 s each on 4 vCPUs (AMD EPYC).", "r²SCAN relaxation of the glass in our DFT code, 6 runs (121 atoms): 88 to 274 s each on 16 vCPUs (AMD EPYC).", "levels of the glass in our DFT code, once with HSE06 and twice with dielectric-dependent PBE0, 6 runs (121 atoms): 221 to 248 s each on 16 vCPUs (AMD EPYC).", "melt and quench of the insulator on the channel with PET-MAD, 10 runs (247 atoms): 1,041 to 1,520 s each on 16 vCPUs (AMD EPYC, Intel Xeon).", "r²SCAN relaxation of the stack in our DFT code, 10 runs (247 atoms): 175 to 383 s each on 16 vCPUs (AMD EPYC, Intel Xeon)."]}